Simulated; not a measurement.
{"formula": "K2TlNpO6", "space_group": "Fm-3m", "property": "band gap", "method": {"name": "HSE06, without phonons or spin–orbit coupling, but for the values that name the coupling", "program": "dft", "known_error": "In our three tests on gaps that end in an empty f level, HSE06 without spin–orbit coupling lay 0 to 1.1 eV above the measured optical gap."}, "notes": ["The change that spin–orbit coupling makes to the gap is from HSE06 made self-consistent with it.", "The remaining notes are on the crystal's structure and ground state.", "The ground state's two gaps alone don't show whether spin–orbit coupling has inverted the bands."], "values": {"band_gap_eV": 2.62, "gap_type": "direct", "valence_top_at": "L", "conduction_bottom_at": "L", "least_direct_gap_eV": 2.62, "band_gap_with_spin_orbit_eV": 2.3, "least_direct_gap_with_spin_orbit_eV": 2.3}, "structure": {"cell": {"a": 8.497}, "sites": [["K", "8c", 0.25, 0.25, 0.25], ["Tl", "4a", 0, 0, 0], ["Np", "4b", 0.5, 0.5, 0.5], ["O", "24e", 0.2639, 0, 0]], "relaxed_in": "r²SCAN", "starting_structure": "a calculated one from the Alexandria database"}, "ground_state": {"method": "r²SCAN", "program": "dft", "energy_above_hull_meV_per_atom": 46, "band_gap_eV": 1.14, "band_gap_with_spin_orbit_eV": 0.78, "magnetic_order": "none"}, "run_times": {"this_property": ["HSE06 single point with band energies (10 atoms, 5×5×5 k-mesh, bands at 3 k-points): 48 s on 16 vCPUs (Intel Xeon).", "HSE06+SOC single point with band energies (10 atoms, 5×5×5 k-mesh, bands at 2 k-points): 3.6 min on 16 vCPUs (Intel Xeon).", "Together these used 71 vCPU-minutes."]}}